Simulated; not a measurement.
{"formula": "Mg3SeS2", "space_group": "Immm", "property": "point defect", "of": {"defect": "Se vacancy"}, "method": {"name": "HSE06 supercell at one k-point, with the atoms held where r²SCAN left them after a search in PBEsol, and corrected for its size", "program": "VASP 6.6.1, with our DFT code for the band gap and the permittivities, and pydefect 0.10.1 for the correction", "known_error": "Seven anion vacancies' levels were 0.5 eV from measured ones on average."}, "notes": ["Charges from +2 to 0 were calculated, in a supercell of 54 atoms whose images lie 11.2 Å apart. There, at one mean-value k-point, away from Γ, VASP relaxed seven defect structures with PBEsol, and then, with r²SCAN, the best at each charge that the defect held. A relaxation stops, often at its first step in the second functional, once it is predicted to gain under 4 meV more in the first or 8 meV in the second, and that gain is counted. One that runs out of steps may have up to 50 meV left. The size correction (after Kumagai and Oba) uses a static permittivity of 15.5 to 17.0 by axis.", "The remaining notes are on the crystal's structure and ground state.", "The gap in r²SCAN is typically 20 to 30% too narrow, by our tests."], "caution": "Some of these results are doubtful; see the notes after them.", "structure": {"cell": {"a": 3.74, "b": 5.302, "c": 11.236}, "sites": [["Mg", "2a", 0, 0, 0], ["Mg", "4i", 0, 0, 0.3254], ["Se", "2d", 0.5, 0, 0.5], ["S", "4j", 0.5, 0, 0.1665]], "relaxed_in": "r²SCAN", "starting_structure": "a calculated one from the Alexandria database"}, "values": {"host_band_gap_eV": 3.22, "stable_charges": [2, 1, 0], "further_charges_may_be_stable": true, "transition_levels": [{"charges": "+2/+1", "above_valence_band_eV": 1.86, "below_conduction_band_eV": 1.37}, {"charges": "+1/0", "above_valence_band_eV": 2.24, "below_conduction_band_eV": 0.98}]}, "ground_state": {"method": "r²SCAN", "program": "our DFT code", "energy_above_hull_meV_per_atom": 15, "magnetic_order": "none"}, "notes_on_the_results": {"notes": ["VASP then ran HSE06 on three of the defect's structures and on the perfect cell, with the atoms held. Those are the states that were stable in r²SCAN or might become so, and the hybrid hasn't tested any other charge. The valence-band top is the perfect cell's highest level, moved by r²SCAN's step from its k-point to the true top, and the gap of 3.2 eV is HSE06's by our DFT code.", "As the Fermi level rises through the gap, the defect's charge goes from +2 to +1, then 0. (+2/+1) lies 1.86 eV above the valence-band top and 1.37 eV below the conduction-band bottom. (+1/0) lies 2.24 eV above the valence-band top and 0.98 eV below the conduction-band bottom. No negative state was found to be stable in the gap.", "Counting from the valence-band top, the study from r²SCAN's energies, in the same gap, has (+2/+1) at 1.85 eV; (+1/0) at 2.31 eV.", "At a charge of +2, its 6 nearest Mg (at first 2.65 to 2.71 Å away) move about 0.2 Å outwards. At a charge of +1, with one unpaired electron, its 6 nearest Mg (at first 2.65 to 2.71 Å away) move about 0.05 Å outwards. At a charge of 0, its 6 nearest Mg (at first 2.65 to 2.71 Å away) move about 0.1 Å inwards.", "No run was made at a negative charge, since the search stops where PBEsol shows no level of the defect's own for more electrons, so such a state isn't ruled out.", "HSE06 often makes so wide a gap too narrow, by a few tenths of an eV or, in the widest, by over 2 eV, so levels may lie further from one edge or both than is given, and one just inside the true gap may be missed."]}, "run_times": {"this_property": ["Our DFT code, r²SCAN single point (6 atoms, 72 k-points): 7 s on 4 vCPUs (AMD EPYC).", "Our DFT code, HSE06 single point with band energies (6 atoms, 72 k-points, bands at 1 k-point): 22 s on 16 vCPUs (AMD EPYC).", "Our DFT code, r²SCAN single point with band energies (6 atoms, 243 k-points, bands at 4 k-points): 10 s on 4 vCPUs (AMD EPYC).", "Our DFT code, r²SCAN DFPT Γ-point phonons, permittivity and Born charges with their ground state (6 atoms, 135 k-points, further k-points of its own for the field's response): 13 s on 16 vCPUs (AMD EPYC).", "pydefect, finite-size charge corrections, 8 runs: 2 to 4 s each on 4 vCPUs, summing to 24 s.", "Its runs, timed or not, include those on the perfect crystal, and the semilocal search for the defect's structures."]}}